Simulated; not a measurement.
{"formula": "KSrNb2O6F", "space_group": "Immm", "property": "elastic stiffness", "method": {"name": "r²SCAN, from the stresses under strains of about 1% with the atoms relaxed, at 0 K", "program": "dft", "known_error": "In our tests of r²SCAN on semiconductors and insulators without moments, the bulk modulus was typically 6% from the measured one (167 crystals), and the shear modulus 4%, mostly too high (57)."}, "notes": ["The constants are the independent ones, in Voigt's notation, with x along a and y in the plane of a and b.", "The first three moduli are a polycrystal's, as Hill's means of Reuss's and Voigt's bounds, and they give the sound speeds and the Debye temperature. The hydrostatic bulk modulus is a single crystal's, in the limit of zero pressure. The minimum conductivity is Cahill's estimate of what vibrations alone would carry in the same solid fully disordered, at high temperature, and isn't the crystal's.", "An elastically stable crystal can still have unstable vibrations.", "The remaining notes are on the crystal's structure and ground state.", "The gap in r²SCAN is typically 20 to 30% too narrow, by our tests."], "caution": "Some of these results are doubtful; see the notes after them.", "values": {"bulk_modulus_GPa": 76.8, "shear_modulus_GPa": 41.5, "young_modulus_GPa": 106, "poisson_ratio": 0.27, "elastically_stable": true, "elastic_constants_GPa": {"C11": 216, "C12": 42.0, "C13": 42.0, "C22": 228, "C23": 47.1, "C33": 74.7, "C44": 35.5, "C55": 16.0, "C66": 67.1}, "density_g_per_cm3": 4.27, "hydrostatic_bulk_modulus_GPa": 66.9, "bulk_modulus_bounds_GPa": [66.9, 86.8], "shear_modulus_bounds_GPa": [33.4, 49.6], "universal_anisotropy_index": 2.7, "bulk_over_shear_modulus": 1.85, "young_moduli_along_x_y_z_GPa": [191, 197, 59.6], "linear_compressibilities_along_x_y_z_per_TPa": [2.14, 1.69, 11.1], "longitudinal_sound_speed_km_per_s": 5.56, "transverse_sound_speed_km_per_s": 3.12, "mean_sound_speed_km_per_s": 3.47, "debye_temperature_K": 418, "minimum_lattice_thermal_conductivity_W_per_m_K": 1.1}, "structure": {"cell": {"a": 3.861, "b": 7.682, "c": 22.413}, "sites": [["K", "4i", 0, 0, 0.2351], ["Sr", "2a", 0, 0, 0], ["Sr", "2d", 0.5, 0, 0.5], ["Nb", "8l", 0, 0.2529, 0.3929], ["O", "4i", 0, 0, 0.4091], ["O", "4j", 0.5, 0, 0.0794], ["O", "8l", 0, 0.248, 0.0847], ["O", "8l", 0, 0.2743, 0.3146], ["F", "4h", 0, 0.2321, 0.5]], "relaxed_in": "r²SCAN", "starting_structure": "a measured one from the Crystallography Open Database"}, "ground_state": {"method": "r²SCAN", "program": "dft", "energy_above_hull_meV_per_atom": 1, "magnetic_order": "none"}, "notes_on_the_results": {"notes": ["The crystal is so anisotropic that its polycrystal's shear modulus, and what follows from that, is only a rough guide."]}, "run_times": {"this_property": ["r²SCAN relaxation in a fixed cell for the elastic constants, 7 runs (22 atoms, 60 k-points): from 11 s (2 steps) to 21 s (5 steps) on 16 vCPUs (AMD EPYC), summing to 2.0 min."]}}